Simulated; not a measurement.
{"formula": "BaGa2Se4", "space_group": "Cccm", "property": "relaxed structure and formation energy", "method": {"name": "r²SCAN+rVV10", "program": "dft", "known_error": "On compounds with a large volume per atom in our tests, it missed measured formation enthalpies by 0.06 eV per atom and volumes by 1.7% on average. Its competing phases and elements may have used any of our builds. Put on one zero, their energies agreed within 0.13 meV per atom in nine of ten, but about one magnetic run in fifty ended in another state."}, "notes": ["A learned potential took the relaxation's first steps, and DFT finished it. No distortion of lower symmetry was looked for, except any that an order of spins or orbitals brings, so the crystal may be unstable against one.", "The hull is built from a list of measured and predicted phases of these elements, in the same method. Most of those were relaxed by a learned potential and then loosely by DFT, which in a few left the potential's cell as it was.", "A label such as Se1 counts that element's sites, in the structure's order.", "The formation energy is relative to bcc Ba, α-Ga and trigonal Se.", "The gap in r²SCAN+rVV10 is typically 20 to 30% too narrow, by our tests."], "structure": {"cell": {"a": 6.269, "b": 11.285, "c": 11.334}, "sites": [["Ba", "4a", 0, 0, 0.25], ["Ga", "8l", 0.0007, 0.2573, 0], ["Se", "8k", 0.25, 0.25, 0.163], ["Se", "8l", 0.2405, 0.9131, 0]], "relaxed_in": "r²SCAN+rVV10", "before_relaxation": {"source": "a calculated one from the Materials Project", "space_group": "Cccm", "cell": {"a": 6.303, "b": 11.437, "c": 11.507}, "sites": [["Ba", "4a", 0, 0, 0.25], ["Ga", "8l", 0.0009, 0.258, 0], ["Se", "8k", 0.25, 0.25, 0.1605], ["Se", "8l", 0.2386, 0.9106, 0]]}}, "values": {"formation_energy_eV_per_atom": -1.274, "energy_above_hull_meV_per_atom": 0, "cohesive_energy_eV_per_atom": 4.0, "band_gap_eV": 2.21, "gap_is_direct": false, "least_direct_gap_eV": 2.31, "density_g_per_cm3": 4.91, "volume_Å3_per_atom": 28.63, "magnetic_order": "none", "dimensions_of_bonding": 3, "is_polar": false, "nearest_neighbours_Å": {"Ga–Se": 2.4, "Ba–Se": 3.36}, "neighbours": {"Ba": "8 Se (4 at 3.36 and 4 at 3.37 Å)", "Ga": "4 Se (1 at 2.40, 2 at 2.42 and 1 at 2.45 Å) [GaSe₄ tetrahedron, angles 99 to 118°]", "Se1": "2 Ga at 2.42 Å (81° apart) and 2 Ba at 3.37 Å", "Se2": "2 Ga at 2.40 and 2.45 Å (81° apart) and 2 Ba at 3.36 Å"}, "shortest_distances_of_other_pairs_Å": {"Ga–Ga": 3.13}, "lowest_mixture_of_other_formulas": [{"formula": "BaGa4Se7", "space_group": "Pc", "share_of_atoms": 0.571, "formation_energy_eV_per_atom": -1.03, "structure_is_from": "the Materials Project"}, {"formula": "Ba2Ga2Se5", "space_group": "Pbca", "share_of_atoms": 0.429, "formation_energy_eV_per_atom": -1.531, "structure_is_by_analogy": true}], "energy_above_that_mixture_meV_per_atom": -29}, "measured": ["Measured: density 4.78 g/cm³ (SrAl2Se4 type, directly measured density)."], "notes_on_the_results": {"notes": ["Through its 8 Se, Ba shares edges with 2 Ba and 4 Ga, and corners with 4 Ba and 8 Ga. Through its 4 Se, Ga shares edges with 2 Ba and 2 Ga, and corners with 4 Ba.", "Another structure of this formula, one built by analogy with a form of BaGa₂Te₄, in space group I422, lies 8 meV per atom above the crystal.", "The relaxed crystal is itself among the listed phases, one from the Materials Project, and the Materials Project or the COD lists a sample in its space group.", "No moments survive from a start with parallel spins.", "The band gap is indirect, from Γ to the zone-boundary point k = (0, 1, 0). The least direct gap lies at the zone-boundary point k = (0, 1, 0). Here k is in the reciprocal axes of the conventional cell."]}, "run_times": {"relaxation_and_ground_state": ["r²SCAN+rVV10 single point, 2 runs (14 atoms): 20 s (24 k-points, spin-polarised) and 21 s (108 k-points) on 4 vCPUs (AMD EPYC).", "r²SCAN+rVV10 relaxation (14 atoms, 24 k-points, 5 steps): 12 s on 16 vCPUs (AMD EPYC).", "r²SCAN+rVV10 single point with band energies (14 atoms, 24 k-points, bands at 50 k-points): 11 s on 16 vCPUs (AMD EPYC).", "r²SCAN+rVV10 single point with band energies, 2 runs (14 atoms, 24 k-points): 13 s (bands at 6 k-points) and 17 s (bands at 15 k-points) on 4 vCPUs (AMD EPYC).", "Together these used 11 vCPU-minutes."]}}